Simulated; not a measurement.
{"material": "amorphous SiO₂/largely crystalline HfO₂ with an oxide layer of 50% Dy and 50% Gd, at 3.6×10¹⁴ cations/cm²", "family": "thinner and thicker dipole layers between amorphous silica and largely crystalline hafnia", "design": {"dopant": "Dy", "codopant": "Gd", "share": 50, "cations": 4}, "added_cations_1e14_per_cm2": {"Dy": 1.81, "Gd": 1.81}, "method": "Learned potentials made this structure. NEP89 quenched the two films, and PET-MAD relaxed them, and then, with every mass set to 25 u, melted the middle of the stack at 5000 K, held it at 3200 K for 4.5 ps, cooled it to 1400 K in 9 ps and then to 100 K, and relaxed it. r²SCAN in VASP at 420 eV (PAW, Γ point, dipole correction) then relaxed it for up to 12 steps, towards 0.12 eV/Å. Atoms tagged 0 stayed where the potentials put them, and those tagged 2 moved as one body. A threshold shift is the vacuum step of a blank, which is the same stack with a layer of HfO₂, less this stack's. The learned potential is poor for open 4f shells, so it melted Y in place of Dy, and only the DFT relaxation tells the two apart. There Dy is trivalent, with its 4f electrons held in the core, so their levels are left out of the gap. The learned potential is poor for open 4f shells, so it melted Y in place of Gd, and only the DFT relaxation tells the two apart. There Gd is trivalent, with its 4f electrons held in the core, so their levels are left out of the gap. Our DFT code has no PAW file of Eu, Gd or Yb with 4f in the core, so VASP calculated these cells. The undoped ones are our DFT code's. The blank's layer has as many cations as this one. What HSE06 adds to the blank is taken from a blank with eight. No cell was tested for whether bonds still join the silica to the hafnia.", "check_against_measurements": "At this dose the method failed its check. With La, Al and Y, mean shifts from the blank were 0.165 V off, where predicting no shift gives 0.166, though the three came out in the measured order. From the stack with no layer, which wasn't the check's zero, they were 0.05 V off. The measured values were interpolated or scaled from other doses, and the other elements and quantities are unchecked at this one. Measured with Dy alone, in other stacks: about −0.25 V from a 1 nm cap, of which an unknown share reached the interface (Van Elshocht et al., Journal of Vacuum Science and Technology B 27, 209, 2009). Measured with Gd alone, in other stacks: about −0.35 V from a cap of unknown dose, though +0.11 V without the gate's silicon overlayer (Caraveo-Frescas et al., Applied Physics Letters, 2012).", "limits": "There is no silicon channel, gate metal or fixed charge, and the layer was put at the interface by hand. The potentials have no explicit long-range electrostatics. PET-MAD's energies favour large dipoles more than r²SCAN's do, so it probably exaggerates differences between layers. The slab's free faces can set its gap. The melt's height is fixed by an assumed volume for each oxide, which the added thickness mostly repeats.", "note": "This is one small glass. Its step scatters from glass to glass by 0.6 to 1.2 V, depending on the layer, so only the mean of many is a prediction. A state's shares are of its weight inside VASP's PAW spheres, and another division would give other shares.", "caution": "Some of these results are doubtful; see the notes after them.", "zero_of_the_shifts": "The blank only adds HfO₂ to HfO₂, which should shift nothing, yet its vacuum step lies 0.21 ± 0.05 V from that of the stack with no layer, for an unknown cause. So the zero of these shifts is unsure by about that much, and those from the blank were mostly more negative than the measured ones.", "threshold_shift_of_all_cells_V": {"mean": -0.305, "standard_error": 0.072, "cells": 127, "mean_from_the_stack_with_no_layer": -0.09}, "r2SCAN": {"vacuum_step_hafnia_less_silica_eV": 1.104, "slab_gap_eV": 3.077, "highest_filled_state_shares": {"O": 0.91, "Si": 0.0, "Hf": 0.07, "Gd": 0.01, "Dy": 0.01}, "lowest_empty_state_shares": {"O": 0.52, "Si": 0.47, "Hf": 0.0, "Gd": 0.0, "Dy": 0.01}, "threshold_shift_V": -2.326, "largest_force_left_eV_per_angstrom": 0.105, "dopants": {"Dy": {"effective_coordination_number": 5.25, "oxygen_bond_angstrom": 2.235, "share_of_its_oxygens_on_Si": 0.6, "share_of_its_oxygens_on_Hf": 0.7}, "Gd": {"effective_coordination_number": 5.33, "oxygen_bond_angstrom": 2.3, "share_of_its_oxygens_on_Si": 0.08, "share_of_its_oxygens_on_Hf": 1.0}}, "Si_O_Si_bridges": 41, "oxygens_on_one_Si": 13, "O_O_bonds": 0}, "structure_from_the_learned_potentials": {"cell_angstrom": [10.5, 10.5, 28.0], "elements": "O O Si O Si O Si O O O O Si O Si O O Si O O O O O O Si O O O O Si O O O Si Si Si O O Si O O Si O Si O O Si Si O O Si O Si Si O Si Si O O O O O O O O O O O Si O O Si Si Hf O O Hf O Hf Hf O O O O O O Hf O Hf O O O O O Hf Hf O Hf Hf O O Hf Hf O O Hf Hf Hf O O Hf O Hf O O O O O O Hf Hf O O O Hf O Hf O O O O O O O O O O O O Hf O O O Hf Hf O O Gd O Gd O Dy Dy O O", "tags": "1110001100010010101011111100111101111010010011000101000010111001101101012222221122122222112122221221112112112121112222121212112111211111211211211111111111", "positions_angstrom": [[7.546, 3.274, 10.769], [3.473, 6.178, 9.87], [2.536, 6.223, 14.855], [10.055, 2.446, 9.29], [4.059, 4.326, 6.34], [10.076, 6.903, 8.132], [4.222, 7.299, 10.814], [7.021, 1.389, 12.28], [9.13, 8.247, 6.253], [6.52, 6.773, 8.095], [8.006, 0.011, 6.185], [3.634, 10.127, 11.72], [5.602, 4.932, 6.274], [1.937, 6.441, 6.032], [1.192, 7.419, 10.049], [5.473, 0.71, 6.922], [6.01, 5.558, 11.997], [7.048, 4.171, 8.327], [7.247, 6.52, 12.402], [9.766, 10.467, 8.038], [8.877, 0.424, 10.507], [5.418, 8.028, 10.03], [4.247, 0.503, 10.521], [3.81, 1.77, 9.625], [5.091, 2.773, 9.55], [9.587, 7.545, 12.574], [3.003, 5.303, 5.494], [2.064, 6.485, 7.657], [8.228, 0.292, 12.029], [8.455, 3.401, 13.419], [2.451, 2.407, 10.183], [4.699, 6.501, 12.135], [3.913, 1.186, 6.766], [8.157, 7.773, 11.842], [6.399, 3.766, 9.742], [4.683, 9.869, 12.885], [3.48, 4.855, 14.893], [9.46, 9.825, 6.548], [5.93, 5.169, 10.412], [7.665, 1.368, 8.38], [1.809, 9.397, 6.289], [8.025, 7.697, 10.175], [6.841, 5.403, 7.271], [6.835, 9.361, 8.298], [7.616, 9.282, 12.148], [0.908, 2.937, 10.162], [6.793, 7.977, 9.154], [0.389, 10.054, 5.764], [3.007, 0.001, 6.057], [4.828, 10.418, 14.406], [3.948, 2.685, 6.048], [2.621, 5.245, 8.92], [1.074, 7.456, 8.492], [0.328, 6.162, 5.727], [9.141, 1.09, 9.054], [9.542, 6.713, 6.605], [0.632, 2.579, 11.74], [3.537, 4.511, 7.821], [0.953, 1.541, 14.254], [2.97, 2.613, 13.119], [1.329, 4.45, 9.482], [3.166, 1.264, 8.212], [1.465, 8.93, 7.852], [9.368, 0.615, 13.089], [3.264, 8.589, 11.21], [2.218, 7.992, 5.527], [2.15, 0.222, 12.173], [7.287, 2.997, 12.388], [8.254, 5.712, 6.492], [4.433, 3.653, 18.488], [6.946, 0.243, 7.428], [1.661, 1.758, 12.807], [9.588, 8.782, 22.069], [2.584, 2.285, 20.5], [7.833, 4.689, 22.495], [7.836, 0.875, 20.98], [9.582, 2.287, 20.497], [4.335, 0.875, 20.983], [4.337, 5.15, 17.012], [7.904, 1.095, 18.907], [2.584, 7.533, 20.484], [0.836, 9.927, 22.501], [2.412, 6.905, 13.417], [7.839, 9.931, 22.501], [9.586, 5.006, 20.681], [6.086, 8.784, 22.073], [6.084, 10.26, 20.691], [0.838, 6.121, 20.963], [7.774, 3.454, 17.919], [9.741, 3.601, 16.003], [4.332, 9.93, 22.506], [0.879, 1.184, 18.851], [9.591, 7.533, 20.481], [2.586, 3.538, 22.082], [6.085, 3.542, 22.077], [7.834, 2.245, 22.452], [2.492, 2.707, 18.428], [9.584, 3.539, 22.079], [9.587, 10.26, 20.685], [6.08, 4.113, 12.774], [9.91, 7.724, 15.09], [9.415, 2.019, 14.61], [4.337, 2.243, 22.457], [2.375, 4.51, 17.284], [6.189, 7.441, 18.323], [0.836, 0.874, 20.979], [3.858, 2.811, 14.947], [3.212, 6.91, 16.21], [0.836, 7.485, 22.439], [9.595, 2.056, 18.27], [0.836, 4.683, 22.497], [0.396, 4.971, 17.034], [0.038, 8.493, 16.87], [0.666, 6.433, 18.639], [6.086, 5.006, 20.675], [7.839, 7.491, 22.434], [6.081, 2.286, 20.496], [2.588, 5.003, 20.683], [9.38, 7.548, 18.292], [7.836, 6.124, 20.961], [9.196, 6.24, 16.624], [4.337, 4.688, 22.497], [7.858, 6.348, 18.919], [2.586, 8.782, 22.071], [7.685, 1.502, 15.266], [6.102, 2.422, 18.409], [0.832, 2.24, 22.454], [9.747, 0.861, 16.553], [6.142, 6.151, 16.766], [0.467, 3.572, 18.469], [6.088, 7.536, 20.482], [4.768, 8.817, 18.088], [7.748, 8.769, 17.86], [0.952, 5.988, 15.294], [6.015, 0.914, 17.174], [5.452, 3.634, 16.105], [4.339, 7.49, 22.434], [5.142, 1.498, 14.329], [7.595, 10.305, 16.29], [2.586, 10.258, 20.688], [0.761, 8.915, 14.319], [3.405, 10.264, 15.194], [4.336, 6.122, 20.962], [4.204, 10.456, 17.189], [5.827, 9.648, 15.408], [8.405, 8.903, 15.122], [7.57, 4.5, 16.102], [4.142, 1.156, 18.876], [2.625, 7.754, 18.214], [2.372, 9.741, 17.608], [1.18, 8.174, 12.269], [1.194, 10.346, 15.929], [2.946, 1.928, 16.559], [4.376, 6.33, 18.778]]}, "structure_after_r2SCAN": {"cell_angstrom": [10.5, 10.5, 28.0], "elements": "O O Si O Si O Si O O O O Si O Si O O Si O O O O O O Si O O O O Si O O O Si Si Si O O Si O O Si O Si O O Si Si O O Si O Si Si O Si Si O O O O O O O O O O O Si O O Si Si Hf O O Hf O Hf Hf O O O O O O Hf O Hf O O O O O Hf Hf O Hf Hf O O Hf Hf O O Hf Hf Hf O O Hf O Hf O O O O O O Hf Hf O O O Hf O Hf O O O O O O O O O O O O Hf O O O Hf Hf O O Gd O Gd O Dy Dy O O", "tags": "1110001100010010101011111100111101111010010011000101000010111001101101012222221122122222112122221221112112112121112222121212112111211111211211211111111111", "positions_angstrom": [[7.523, 3.305, 10.764], [3.47, 6.189, 9.838], [2.35, 6.093, 14.609], [10.055, 2.446, 9.29], [4.059, 4.326, 6.34], [10.076, 6.903, 8.132], [4.184, 7.321, 10.793], [6.979, 1.393, 12.196], [9.13, 8.247, 6.253], [6.52, 6.773, 8.095], [8.006, 0.011, 6.185], [3.543, 10.119, 11.642], [5.602, 4.932, 6.274], [1.937, 6.441, 6.032], [1.17, 7.38, 10.037], [5.473, 0.71, 6.922], [5.942, 5.559, 11.98], [7.048, 4.171, 8.327], [7.194, 6.507, 12.366], [9.766, 10.467, 8.038], [8.86, 0.389, 10.478], [5.413, 8.021, 10.02], [4.201, 0.531, 10.497], [3.791, 1.805, 9.62], [5.088, 2.776, 9.515], [9.506, 7.558, 12.569], [3.003, 5.303, 5.494], [2.064, 6.485, 7.657], [8.164, 0.276, 11.981], [8.378, 3.435, 13.4], [2.443, 2.497, 10.118], [4.655, 6.528, 12.121], [3.913, 1.186, 6.766], [8.088, 7.77, 11.824], [6.378, 3.776, 9.735], [4.595, 9.78, 12.778], [3.286, 4.721, 14.677], [9.46, 9.825, 6.548], [5.869, 5.167, 10.393], [7.665, 1.368, 8.38], [1.809, 9.397, 6.289], [8.028, 7.678, 10.155], [6.841, 5.403, 7.271], [6.835, 9.361, 8.298], [7.527, 9.276, 12.078], [0.891, 2.986, 10.126], [6.793, 7.977, 9.154], [0.389, 10.054, 5.764], [3.007, 0.001, 6.057], [4.797, 10.411, 14.264], [3.948, 2.685, 6.048], [2.612, 5.25, 8.914], [1.074, 7.456, 8.492], [0.328, 6.162, 5.727], [9.141, 1.09, 9.054], [9.542, 6.713, 6.605], [0.57, 2.585, 11.669], [3.537, 4.511, 7.821], [0.87, 1.568, 14.152], [2.925, 2.538, 12.923], [1.28, 4.489, 9.428], [3.166, 1.264, 8.212], [1.465, 8.93, 7.852], [9.305, 0.586, 13.037], [3.193, 8.6, 11.08], [2.218, 7.992, 5.527], [2.039, 0.196, 12.051], [7.226, 2.998, 12.37], [8.254, 5.712, 6.492], [4.182, 3.666, 18.274], [6.946, 0.243, 7.428], [1.575, 1.731, 12.71], [9.345, 8.757, 21.766], [2.341, 2.26, 20.198], [7.59, 4.664, 22.193], [7.594, 0.85, 20.678], [9.339, 2.262, 20.195], [4.092, 0.85, 20.681], [4.132, 5.12, 16.776], [7.716, 1.044, 18.527], [2.341, 7.508, 20.181], [0.593, 9.902, 22.198], [2.247, 6.727, 13.138], [7.596, 9.906, 22.199], [9.343, 4.98, 20.378], [5.844, 8.758, 21.77], [5.842, 10.234, 20.389], [0.594, 6.095, 20.661], [7.52, 3.491, 17.746], [9.575, 3.481, 16.006], [4.09, 9.905, 22.204], [0.64, 1.196, 18.536], [9.348, 7.508, 20.178], [2.343, 3.513, 21.779], [5.842, 3.516, 21.774], [7.591, 2.22, 22.15], [2.254, 2.733, 18.196], [9.341, 3.514, 21.777], [9.344, 10.234, 20.382], [6.007, 4.11, 12.748], [9.775, 7.731, 14.934], [9.302, 1.976, 14.551], [4.094, 2.218, 22.154], [2.159, 4.524, 17.056], [5.964, 7.399, 18.048], [0.593, 0.849, 20.677], [3.734, 2.701, 14.785], [3.053, 6.846, 15.903], [0.593, 7.459, 22.137], [9.386, 2.133, 18.012], [0.593, 4.658, 22.194], [0.211, 4.971, 16.868], [-0.046, 8.43, 16.742], [0.409, 6.378, 18.419], [5.843, 4.981, 20.373], [7.596, 7.466, 22.132], [5.838, 2.26, 20.194], [2.345, 4.978, 20.38], [9.142, 7.533, 18.064], [7.594, 6.098, 20.659], [9.02, 6.245, 16.353], [4.094, 4.662, 22.195], [7.635, 6.318, 18.622], [2.342, 8.756, 21.769], [7.527, 1.557, 15.131], [5.838, 2.46, 18.13], [0.588, 2.215, 22.151], [9.565, 0.808, 16.344], [5.918, 6.112, 16.489], [0.289, 3.614, 18.333], [5.845, 7.511, 20.18], [4.57, 8.767, 17.802], [7.536, 8.74, 17.663], [0.769, 5.906, 15.071], [5.771, 0.943, 16.904], [5.257, 3.557, 15.967], [4.096, 7.465, 22.132], [5.081, 1.488, 14.085], [7.464, 10.379, 16.239], [2.343, 10.233, 20.385], [0.736, 8.854, 14.223], [3.343, 10.337, 15.021], [4.093, 6.097, 20.66], [4.011, 10.444, 17.032], [5.815, 9.625, 15.211], [8.383, 9.013, 15.042], [7.384, 4.466, 15.852], [3.945, 1.173, 18.628], [2.343, 7.711, 17.91], [2.197, 9.759, 17.429], [1.104, 8.183, 12.196], [1.03, 10.349, 15.798], [2.738, 1.924, 16.366], [4.163, 6.307, 18.489]]}, "notes_on_the_results": {"known_limit": "Where our DFT code holds a lanthanide's 4f shell in the core, it uses pslibrary's PAW files with an added f projector. That projector was set by agreement with VASP, so a repeat in VASP isn't wholly independent. "}, "run_times": ["melt and quench of 2 cells with the learned potential PET-MAD, 64 runs (154 atoms): 1,922 to 4,210 s each on 4 vCPUs (AMD EPYC, Intel Xeon).", "r²SCAN relaxation in VASP, 128 runs (154 atoms): 624 to 10,352 s each on 16 vCPUs (AMD EPYC, Intel Xeon).", "HSE06 single point in VASP, 4 runs (154 atoms): 999 to 1,909 s each on 16 vCPUs (AMD EPYC, Intel Xeon)."]}